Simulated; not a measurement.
{"formula": "Ca2Mg7", "space_group": "R-3m", "property": "orbital make-up of the electronic states", "method": {"name": "r²SCAN, with Löwdin's projections of the states", "program": "our DFT code", "known_error": "In our tests on 61 crystals, our DFT code and VASP agreed within 0.05 eV on a centre and 1 point on a share nine times in ten, but another choice of orbitals often changes a share by 10 to 60% of itself, and typically moves a centre by 0.1 eV, or by 0.3 for an early metal's d and 0.7 for a metal's p."}, "notes": ["Our DFT code projects the states on free atoms' orbitals, made orthogonal by Löwdin's method, and our own script averages over energy, so counts and shares are approximate.", "Densities of states are of both spins, and are converged to about 5%, except beside narrow peaks and in dips. Those at the Fermi level are averaged over about 0.1 eV, so beside a steep edge they take in its tail.", "The empty d shell of Ca is projected on for the shares, and not for the counts.", "The d shell of Ca is wide enough to take in part of the neighbours' states, so its weight at the Fermi level can be too high."], "caution": "Some of these results are doubtful; see the notes after them.", "structure": {"cell": {"a": 6.142, "c": 44.819}, "sites": [["Ca", "6c", 0, 0, 0.3486], ["Ca", "6c", 0, 0, 0.4439], ["Mg", "3a", 0, 0, 0], ["Mg", "6c", 0, 0, 0.1113], ["Mg", "6c", 0, 0, 0.222], ["Mg", "9d", 0.5, 0, 0.5], ["Mg", "18h", 0.1655, 0.8345, 0.7223]], "relaxed_in": "r²SCAN", "starting_structure": "a calculated one from the Alexandria database"}, "values": {"states_at_the_fermi_level_per_eV_per_atom": 0.52, "mean_states_per_eV_per_atom_in_ranges_from_the_fermi_level": {"−1.5 to 0 eV": 0.5, "−0.3 to 0 eV": 0.56, "0 to 0.3 eV": 0.51, "0 to 1.5 eV": 0.52}, "shares_at_the_fermi_level_percent": {"Ca 3d": 34, "the rest": 66}, "states_at_the_fermi_level_per_eV_per_atom_of_its_element": {"Ca 3d": 0.79}}, "ground_state": {"method": "r²SCAN", "program": "our DFT code", "energy_above_hull_meV_per_atom": 28, "magnetic_order": "none"}, "notes_on_the_results": {"notes": ["This analysis names no shell of its elements.", "Within 1.5 eV of the Fermi level the density of states, per eV and atom and averaged over about 0.1 eV, is highest (0.63) at +1.35 eV. Within 1.5 eV of the Fermi level it is lowest (0.37) at the lower end of that range.", "The rest of the states lies in shells that aren't named, such as most elements' outer s, or in no orbital, as between the atoms. At the Fermi level it is so large that the named shells are a poor description. Most metals' empty p shells aren't projected on, so their neighbours' counts and shares take in part of that weight."]}, "run_times": {"this_property": ["Our DFT code, r²SCAN single point with density of states (18 atoms, 7×7×7 k-mesh, 13×13×13 k-mesh for the density of states): 53 s on 16 vCPUs (AMD EPYC)."]}}